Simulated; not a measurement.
{"formula": "Ga(SeH)Se", "space_group": "Pna2_1", "property": "relaxed structure and formation energy", "method": {"name": "r²SCAN", "program": "dft", "known_error": "On compounds other than oxides and halides in our tests, it missed measured formation enthalpies by 0.06 eV per atom and volumes by 1.6% on average. Its competing phases and elements may have used any of our builds. Put on one zero, their energies agreed within 0.13 meV per atom in nine of ten, but about one magnetic run in fifty ended in another state."}, "notes": ["A learned potential took the relaxation's first steps, and DFT finished it. No distortion of lower symmetry was looked for, except any that an order of spins or orbitals brings, so the crystal may be unstable against one.", "The hull is built from a list of measured and predicted phases of these elements, in the same method. Most of those were relaxed by a learned potential and then loosely by DFT, which in a few left the potential's cell as it was.", "The formation energy leaves out zero-point energy, which matters with so much hydrogen.", "A label such as Se1 counts that element's sites, in the structure's order.", "The formation energy is relative to α-Ga, H₂ molecules and trigonal Se.", "Our list of phases has no other structure of this formula, so none was compared.", "The gap in r²SCAN is typically 20 to 30% too narrow, by our tests."], "structure": {"cell": {"a": 6.831, "b": 8.346, "c": 6.346}, "sites": [["Ga", "4a", 0.0586, 0.1125, 0], ["H", "4a", 0.1288, 0.6844, 0.1639], ["Se", "4a", 0.0761, 0.1267, 0.3713], ["Se", "4a", 0.0901, 0.6306, 0.382]], "relaxed_in": "r²SCAN", "before_relaxation": {"source": "a calculated one from the Alexandria database", "space_group": "Pna2_1", "cell": {"a": 6.9, "b": 8.515, "c": 6.4}, "sites": [["Ga", "4a", 0.0557, 0.112, 0], ["H", "4a", 0.1333, 0.6887, 0.1625], ["Se", "4a", 0.0745, 0.1275, 0.3727], ["Se", "4a", 0.0926, 0.6331, 0.3805]]}}, "values": {"formation_energy_eV_per_atom": -0.433, "energy_above_hull_meV_per_atom": 13, "cohesive_energy_eV_per_atom": 2.99, "band_gap_eV": 2.29, "gap_is_direct": true, "least_direct_gap_eV": 2.29, "density_g_per_cm3": 4.2, "volume_Å3_per_atom": 22.61, "magnetic_order": "none", "dimensions_of_bonding": 3, "is_polar": true, "nearest_neighbours_Å": {"H–Se": 1.48, "Ga–Se": 2.34}, "neighbours": {"Ga": "4 Se at 2.34 to 2.52 Å [GaSe₄ tetrahedron, angles 104 to 118°]", "H": "1 Se at 1.48 Å, facing 1 Se at 2.78 Å (Se–H···Se 135°)", "Se1": "2 Ga at 2.34 and 2.36 Å (107° apart)", "Se2": "1 H at 1.48 Å and 2 Ga at 2.49 and 2.52 Å (Ga–Se–Ga 111°)"}, "shortest_distances_of_other_pairs_Å": {"Ga–Ga": 3.77}, "lowest_mixture_of_other_formulas": [{"formula": "Ga2Se3", "space_group": "Cc", "share_of_atoms": 0.625, "formation_energy_eV_per_atom": -0.704, "structure_is_from": "the Materials Project"}, {"formula": "H2Se", "space_group": "Pbcm", "share_of_atoms": 0.375, "formation_energy_eV_per_atom": -0.017, "structure_is_by_analogy": true}], "energy_above_that_mixture_meV_per_atom": 13}, "notes_on_the_results": {"notes": ["Through its 4 Se, Ga shares corners with 4 Ga (Ga–Se–Ga 107 to 111°).", "The relaxed crystal is itself among the listed phases, one from Alexandria.", "No moments survive from a start with parallel spins.", "The band gap is direct, at Γ."]}, "run_times": {"relaxation_and_ground_state": ["The learned potential PET-MAD, first guess at the structure, which DFT may not use (16 atoms): 14 s on 4 vCPUs (AMD EPYC).", "r²SCAN single point, 2 runs (16 atoms): 39 s (36 k-points, spin-polarised) and 67 s (120 k-points) on 4 vCPUs (Intel Xeon).", "r²SCAN relaxation (16 atoms, 36 k-points, 7 steps): 25 s on 16 vCPUs (Intel Xeon).", "r²SCAN single point with band energies (16 atoms, 36 k-points, bands at 66 k-points): 27 s on 16 vCPUs (Intel Xeon).", "r²SCAN single point with band energies (16 atoms, 36 k-points, bands at 4 k-points): 29 s on 4 vCPUs (Intel Xeon).", "Together these used 24 vCPU-minutes."]}}